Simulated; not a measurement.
{"material": "amorphous Al₀.₆La₀.₄O₁.₅ on Ge", "family": "amorphous insulators on silicon, germanium and other cubic channels", "design": {"channel": "Ge", "host": "Al", "guest": "La", "share": 0.4, "nitrogen": 0}, "what": "one periodic stack of amorphous Al₀.₆La₀.₄O₁.₅ and Ge(001), with two interfaces", "formula": "Al31La21Ge88O94", "method": "A stack is periodic, with two abrupt interfaces on Ge(001), and has no native oxide, interlayer, hydrogen or fixed charge. The insulator has just enough extra anions to take the electrons of the faces' cut bonds. The insulator was melted and quenched between the faces by the learned potential PET-MAD, with every mass set to 25 u, under restraints that keep the channel whole, its back bonds free of anions, the anions apart and the film unpolarised. Then r²SCAN relaxed it for up to about eight steps at one k-point, with the channel's inner planes held, and lined up the two sides by the potentials at their atoms. The insulator's edges are medians over 6 cells of the glass alone, which PET-MAD quenched and r²SCAN relaxed. They are from PBE0 with 1/ε∞ of exact exchange, in one snapshot of PET-MAD's zero-point and 300 K vibrations. The channel's edges are HSE06's at r²SCAN's lattice, with the valence edge raised as spin–orbit coupling raises r²SCAN's. The code is our DFT code, but for the channel's lattice and spin–orbit shift and the glass's ε∞, which are VASP's.", "check_against_measurements": {"summary": "This method failed its check, against internal photoemission from one group on 12 channels and photoemission from seven groups on silicon. Between channels, a change in the insulator's conduction edge over the channel's valence edge was 0.68 eV off (root mean square), where 0.5 was allowed and predicting no change gives 0.70. A change of insulator was 0.69 eV off for electrons, against 0.64, and 0.87 for holes, against 0.92. Without silica, both were about twice as far off as predicting no change. Against internal photoemission, the conduction edges of insulators other than silica lay 0.5 eV too low on silicon, on average, and 0.5 eV too high on germanium. Barriers for holes were 0.7 eV too high on average, and Al₂O₃'s and HfO₂'s on silicon 0.9 to 2.3 eV too high. Nine of the alloy channels weren't compared, SiGe among them. The channel's gap, which the barrier for electrons subtracts, is unchecked, as are the density, the permittivity and the bonds.", "properties": {}}, "caveats": ["The potential feels no long-range field, and it sets where the ions near the interface end up, and so the interface's dipole. Melting eight pairs again in r²SCAN moved their mean barriers by up to 0.7 eV, and the standard errors leave that out.", "A stack has a gap if r²SCAN gives it over 0.3 eV at its one k-point. The others are averaged in, and the mean is unsound if they are the majority.", "By our own rule, a cell is partly crystallised if its cations' strongest Bragg peak is over half a perfect crystal's. Glassy ones have 0.15 to 0.4 of it, and some lie between.", "The hybrid's gaps of these glasses can miss those of real films by about 2 eV either way. Silica's is 9.9 eV against a measured 8.9 (Afanas'ev and Stesmans, 2000)."], "against_photoemission": "This very pair wasn't compared. In the check's Al₂O₃ on Ge, the insulator's conduction edge over the channel's valence edge is 0.58 eV above one group's measured value, and the barrier for holes is 0.48 eV above what follows from that group's gap of the insulator. This design may miss by another amount.", "this_stack": {"electron_barrier_ev": 2.261, "hole_barrier_ev": 3.449, "r2scan_gap_at_one_k_point_ev": 0.819}, "mean_of_all_stacks": {"electron_barrier_ev": 2.874, "hole_barrier_ev": 2.834, "percent_with_a_gap": 90.0}, "partly_crystallised": false, "strongest_bragg_peak_of_the_cations": 0.157, "mean_atom_of_the_channel_faces": {"bonds_to_insulator_anions": 2.188, "bonds_to_insulator_cations": 0.062, "bonds_along_the_face": 0.0, "share_with_under_four_bonds": 0.0}, "largest_force_left_ev_angstrom": 0.487, "quench_ps": 13.8, "structure_from_learned_potential": {"lattice_angstrom": [[11.361, 0.0, 0.0], [0.0, 11.361, 0.0], [0.0, 0.0, 31.952]], "sites_fractional": [["Ge", 0.0161, 0.0064, 0.4446], ["Ge", 0.2725, 0.2767, 0.4456], ["Ge", 0.99, 0.5052, 0.4432], ["Ge", 0.2895, 0.7679, 0.4447], ["Ge", 0.4858, 0.9863, 0.4576], ["Ge", 0.7685, 0.2801, 0.4572], ["Ge", 0.491, 0.4922, 0.4523], ["Ge", 0.7139, 0.7329, 0.4365], ["Ge", 0.1274, 0.3818, 0.4019], ["Ge", 0.3788, 0.1207, 0.4041], ["Ge", 0.1352, 0.8718, 0.4015], ["Ge", 0.3865, 0.6216, 0.4011], ["Ge", 0.6271, 0.3767, 0.4064], ["Ge", 0.8815, 0.1418, 0.4061], ["Ge", 0.6086, 0.8869, 0.3987], ["Ge", 0.8727, 0.6349, 0.3981], ["Ge", 0.0024, 0.2549, 0.357], ["Ge", 0.2526, 0.0021, 0.3569], ["Ge", 0.0056, 0.7541, 0.3559], ["Ge", 0.253, 0.5047, 0.357], ["Ge", 0.5041, 0.2495, 0.3593], ["Ge", 0.7543, 0.0068, 0.3591], ["Ge", 0.5007, 0.7499, 0.3545], ["Ge", 0.749, 0.4978, 0.3573], ["Ge", 0.125, 0.125, 0.3111], ["Ge", 0.375, 0.375, 0.3111], ["Ge", 0.125, 0.625, 0.3111], ["Ge", 0.375, 0.875, 0.3111], ["Ge", 0.625, 0.125, 0.3111], ["Ge", 0.875, 0.375, 0.3111], ["Ge", 0.625, 0.625, 0.3111], ["Ge", 0.875, 0.875, 0.3111], ["Ge", 0.0, 0.0, 0.2667], ["Ge", 0.25, 0.25, 0.2667], ["Ge", 0.0, 0.5, 0.2667], ["Ge", 0.25, 0.75, 0.2667], ["Ge", 0.5, 0.0, 0.2667], ["Ge", 0.75, 0.25, 0.2667], ["Ge", 0.5, 0.5, 0.2667], ["Ge", 0.75, 0.75, 0.2667], ["Ge", 0.125, 0.375, 0.2222], ["Ge", 0.375, 0.125, 0.2222], ["Ge", 0.125, 0.875, 0.2222], ["Ge", 0.375, 0.625, 0.2222], ["Ge", 0.625, 0.375, 0.2222], ["Ge", 0.875, 0.125, 0.2222], ["Ge", 0.625, 0.875, 0.2222], ["Ge", 0.875, 0.625, 0.2222], ["Ge", 0.0, 0.25, 0.1778], ["Ge", 0.25, 0.0, 0.1778], ["Ge", 0.0, 0.75, 0.1778], ["Ge", 0.25, 0.5, 0.1778], ["Ge", 0.5, 0.25, 0.1778], ["Ge", 0.75, 0.0, 0.1778], ["Ge", 0.5, 0.75, 0.1778], ["Ge", 0.75, 0.5, 0.1778], ["Ge", 0.125, 0.125, 0.1333], ["Ge", 0.375, 0.375, 0.1333], ["Ge", 0.125, 0.625, 0.1333], ["Ge", 0.375, 0.875, 0.1333], ["Ge", 0.625, 0.125, 0.1333], ["Ge", 0.875, 0.375, 0.1333], ["Ge", 0.625, 0.625, 0.1333], ["Ge", 0.875, 0.875, 0.1333], ["Ge", 0.0043, 0.9979, 0.0879], ["Ge", 0.2492, 0.2519, 0.0892], ["Ge", 0.0049, 0.4978, 0.0874], ["Ge", 0.2516, 0.7479, 0.0875], ["Ge", 0.5011, 0.0031, 0.0873], ["Ge", 0.7495, 0.2507, 0.0865], ["Ge", 0.5026, 0.5013, 0.0879], ["Ge", 0.7473, 0.7543, 0.0894], ["Ge", 0.1343, 0.3738, 0.0411], ["Ge", 0.3725, 0.1303, 0.0446], ["Ge", 0.1425, 0.8848, 0.0424], ["Ge", 0.376, 0.6222, 0.0425], ["Ge", 0.6345, 0.3873, 0.0417], ["Ge", 0.8789, 0.1236, 0.0432], ["Ge", 0.6252, 0.8762, 0.0427], ["Ge", 0.8838, 0.639, 0.0485], ["Ge", 0.0386, 0.2084, 0.0007], ["Ge", 0.2697, 0.0034, 0.9926], ["Ge", 0.9929, 0.7774, 0.0029], ["Ge", 0.261, 0.5012, 0.9897], ["Ge", 0.4793, 0.2793, 0.0033], ["Ge", 0.7678, 0.9845, 0.998], ["Ge", 0.4849, 0.7693, 0.9978], ["Ge", 0.7788, 0.513, 0.0017], ["O", 0.6221, 0.6958, 0.6981], ["O", 0.4431, 0.4089, 0.7272], ["O", 0.02, 0.3401, 0.5463], ["La", 0.0198, 0.9413, 0.551], ["O", 0.2249, 0.5474, 0.7521], ["Al", 0.2514, 0.0894, 0.5096], ["O", 0.8933, 0.8911, 0.778], ["Al", 0.3381, 0.8793, 0.6691], ["O", 0.0239, 0.673, 0.8028], ["O", 0.9065, 0.9584, 0.4806], ["Al", 0.2026, 0.422, 0.7847], ["O", 0.4881, 0.509, 0.5086], ["Al", 0.935, 0.4444, 0.5227], ["O", 0.835, 0.5013, 0.5585], ["O", 0.5714, 0.4448, 0.8097], ["O", 0.1271, 0.0284, 0.4844], ["O", 0.0098, 0.252, 0.9476], ["Al", 0.2792, 0.1088, 0.6057], ["O", 0.7121, 0.5939, 0.9616], ["O", 0.8676, 0.6711, 0.68], ["O", 0.1683, 0.7356, 0.8831], ["O", 0.1336, 0.4919, 0.9478], ["O", 0.3046, 0.6169, 0.951], ["O", 0.5463, 0.7486, 0.946], ["Al", 0.3679, 0.5445, 0.7271], ["La", 0.764, 0.7598, 0.9141], ["Al", 0.0164, 0.3481, 0.849], ["Al", 0.5255, 0.7712, 0.7319], ["Al", 0.5014, 0.0373, 0.7299], ["Al", 0.5952, 0.3069, 0.7869], ["O", 0.4558, 0.3637, 0.8858], ["La", 0.9578, 0.684, 0.6131], ["La", 0.6733, 0.6183, 0.5289], ["La", 0.8145, 0.3312, 0.6087], ["O", 0.4537, 0.107, 0.8693], ["La", 0.4898, 0.3237, 0.6424], ["O", 0.5013, 0.68, 0.56], ["Al", 0.7471, 0.174, 0.7263], ["Al", 0.9599, 0.5462, 0.7815], ["O", 0.4568, 0.8962, 0.7073], ["O", 0.5704, 0.9384, 0.5803], ["O", 0.6976, 0.3875, 0.9074], ["O", 0.7613, 0.5975, 0.8711], ["O", 0.799, 0.9527, 0.5526], ["O", 0.1934, 0.2527, 0.589], ["La", 0.6891, 0.9761, 0.8081], ["La", 0.4523, 0.9084, 0.9043], ["O", 0.4462, 0.2483, 0.7914], ["O", 0.6797, 0.3084, 0.7405], ["O", 0.0063, 0.3376, 0.6441], ["Al", 0.3762, 0.2758, 0.7421], ["La", 0.1224, 0.4547, 0.6867], ["O", 0.1177, 0.0801, 0.9846], ["Al", 0.8074, 0.4503, 0.8768], ["La", 0.5708, 0.1359, 0.5495], ["Al", 0.7621, 0.9334, 0.4997], ["O", 0.1315, 0.592, 0.6331], ["O", 0.6676, 0.4613, 0.6465], ["O", 0.7357, 0.0293, 0.9458], ["O", 0.3412, 0.9743, 0.6265], ["Al", 0.1749, 0.3404, 0.5435], ["O", 0.3244, 0.5432, 0.6752], ["Al", 0.4037, 0.1101, 0.8163], ["Al", 0.0993, 0.9629, 0.6603], ["O", 0.4079, 0.5032, 0.6024], ["Al", 0.8383, 0.2013, 0.8194], ["O", 0.6722, 0.2037, 0.8181], ["O", 0.6363, 0.8428, 0.864], ["O", 0.6408, 0.2485, 0.6028], ["O", 0.0614, 0.4398, 0.8074], ["O", 0.2276, 0.2436, 0.5011], ["Al", 0.1621, 0.6504, 0.9295], ["La", 0.0371, 0.036, 0.761], ["O", 0.6258, 0.0029, 0.4866], ["O", 0.2245, 0.3075, 0.7487], ["O", 0.1097, 0.8842, 0.8134], ["O", 0.007, 0.186, 0.8228], ["O", 0.314, 0.0475, 0.9412], ["O", 0.4297, 0.6678, 0.7549], ["La", 0.6384, 0.2024, 0.8961], ["O", 0.0455, 0.7338, 0.5487], ["Al", 0.1557, 0.6321, 0.5289], ["Al", 0.4446, 0.4542, 0.8418], ["O", 0.805, 0.5766, 0.7799], ["O", 0.0304, 0.5481, 0.4964], ["La", 0.3209, 0.2374, 0.9154], ["O", 0.4131, 0.1876, 0.597], ["Al", 0.9706, 0.8115, 0.8184], ["O", 0.6336, 0.609, 0.4558], ["O", 0.7733, 0.9448, 0.6419], ["O", 0.2739, 0.6686, 0.5692], ["La", 0.3858, 0.8553, 0.5659], ["La", 0.5296, 0.5279, 0.9289], ["Al", 0.0663, 0.2156, 0.6188], ["O", 0.3923, 0.365, 0.4562], ["O", 0.2361, 0.4818, 0.535], ["O", 0.2496, 0.1105, 0.8122], ["O", 0.0374, 0.8778, 0.6203], ["O", 0.3826, 0.8782, 0.9811], ["O", 0.1499, 0.2833, 0.8719], ["O", 0.2247, 0.0294, 0.5591], ["O", 0.3297, 0.8665, 0.8516], ["O", 0.0445, 0.7185, 0.9557], ["Al", 0.1806, 0.888, 0.8628], ["La", 0.6371, 0.6476, 0.8158], ["O", 0.4832, 0.0138, 0.7845], ["La", 0.7677, 0.5025, 0.7125], ["O", 0.2292, 0.7028, 0.4883], ["O", 0.8555, 0.3506, 0.8356], ["O", 0.3731, 0.3884, 0.9749], ["O", 0.4297, 0.1632, 0.7092], ["Al", 0.3848, 0.5569, 0.5498], ["O", 0.3023, 0.4705, 0.8228], ["O", 0.9675, 0.0015, 0.6905], ["O", 0.6372, 0.8132, 0.7674], ["O", 0.9601, 0.4407, 0.8926], ["O", 0.804, 0.189, 0.676], ["O", 0.911, 0.8499, 0.8686], ["O", 0.7309, 0.7369, 0.594], ["O", 0.8184, 0.1033, 0.8642], ["O", 0.7222, 0.2484, 0.5074], ["O", 0.5167, 0.2142, 0.9556], ["O", 0.9392, 0.1288, 0.6068], ["Al", 0.7132, 0.8929, 0.5937], ["O", 0.4042, 0.0632, 0.5025], ["O", 0.8808, 0.8758, 0.9774], ["O", 0.4027, 0.8538, 0.4716], ["O", 0.8507, 0.1383, 0.7673], ["O", 0.6574, 0.0461, 0.729], ["O", 0.1272, 0.0248, 0.882], ["O", 0.1538, 0.1045, 0.6439], ["Al", 0.2883, 0.6139, 0.6256], ["Al", 0.1404, 0.1456, 0.8469], ["La", 0.256, 0.6844, 0.8123], ["La", 0.5693, 0.6419, 0.6307], ["La", 0.9396, 0.0259, 0.9133], ["O", 0.2015, 0.9008, 0.6945], ["O", 0.7481, 0.7816, 0.4893], ["O", 0.3728, 0.7474, 0.6403], ["O", 0.8971, 0.4315, 0.9825], ["Al", 0.0004, 0.408, 0.9439], ["O", 0.9682, 0.4853, 0.7306], ["Al", 0.867, 0.0662, 0.6513], ["O", 0.4742, 0.5979, 0.863], ["O", 0.8788, 0.4049, 0.4707], ["La", 0.7953, 0.8328, 0.7086]]}, "structure_after_r2scan": {"lattice_angstrom": [[11.361, 0.0, 0.0], [0.0, 11.361, 0.0], [0.0, 0.0, 31.952]], "sites_fractional": [["Ge", 0.9987, 0.9991, 0.4417], ["Ge", 0.2599, 0.2697, 0.4435], ["Ge", 0.976, 0.496, 0.4408], ["Ge", 0.2702, 0.7599, 0.4422], ["Ge", 0.4689, 0.9769, 0.454], ["Ge", 0.7548, 0.2715, 0.4521], ["Ge", 0.4774, 0.4853, 0.4479], ["Ge", 0.7034, 0.7246, 0.4339], ["Ge", 0.1185, 0.3785, 0.4009], ["Ge", 0.3683, 0.1161, 0.4033], ["Ge", 0.1225, 0.8692, 0.3998], ["Ge", 0.3742, 0.6189, 0.3999], ["Ge", 0.6169, 0.3737, 0.4042], ["Ge", 0.8724, 0.137, 0.4039], ["Ge", 0.6013, 0.8817, 0.3975], ["Ge", 0.8658, 0.6306, 0.3972], ["Ge", 0.9974, 0.2504, 0.3558], ["Ge", 0.2467, 0.9973, 0.3558], ["Ge", 0.9998, 0.7478, 0.3545], ["Ge", 0.2471, 0.5, 0.3556], ["Ge", 0.4976, 0.2443, 0.358], ["Ge", 0.7487, 0.0005, 0.3578], ["Ge", 0.495, 0.7445, 0.3537], ["Ge", 0.7443, 0.493, 0.3561], ["Ge", 0.125, 0.125, 0.3111], ["Ge", 0.375, 0.375, 0.3111], ["Ge", 0.125, 0.625, 0.3111], ["Ge", 0.375, 0.875, 0.3111], ["Ge", 0.625, 0.125, 0.3111], ["Ge", 0.875, 0.375, 0.3111], ["Ge", 0.625, 0.625, 0.3111], ["Ge", 0.875, 0.875, 0.3111], ["Ge", 0.0, 0.0, 0.2667], ["Ge", 0.25, 0.25, 0.2667], ["Ge", 0.0, 0.5, 0.2667], ["Ge", 0.25, 0.75, 0.2667], ["Ge", 0.5, 0.0, 0.2667], ["Ge", 0.75, 0.25, 0.2667], ["Ge", 0.5, 0.5, 0.2667], ["Ge", 0.75, 0.75, 0.2667], ["Ge", 0.125, 0.375, 0.2222], ["Ge", 0.375, 0.125, 0.2222], ["Ge", 0.125, 0.875, 0.2222], ["Ge", 0.375, 0.625, 0.2222], ["Ge", 0.625, 0.375, 0.2222], ["Ge", 0.875, 0.125, 0.2222], ["Ge", 0.625, 0.875, 0.2222], ["Ge", 0.875, 0.625, 0.2222], ["Ge", 0.0, 0.25, 0.1778], ["Ge", 0.25, 0.0, 0.1778], ["Ge", 0.0, 0.75, 0.1778], ["Ge", 0.25, 0.5, 0.1778], ["Ge", 0.5, 0.25, 0.1778], ["Ge", 0.75, 0.0, 0.1778], ["Ge", 0.5, 0.75, 0.1778], ["Ge", 0.75, 0.5, 0.1778], ["Ge", 0.125, 0.125, 0.1333], ["Ge", 0.375, 0.375, 0.1333], ["Ge", 0.125, 0.625, 0.1333], ["Ge", 0.375, 0.875, 0.1333], ["Ge", 0.625, 0.125, 0.1333], ["Ge", 0.875, 0.375, 0.1333], ["Ge", 0.625, 0.625, 0.1333], ["Ge", 0.875, 0.875, 0.1333], ["Ge", 0.0063, 0.9934, 0.0868], ["Ge", 0.2461, 0.2539, 0.0885], ["Ge", 0.9996, 0.5026, 0.0885], ["Ge", 0.2479, 0.7531, 0.087], ["Ge", 0.5031, 0.0012, 0.0883], ["Ge", 0.752, 0.2462, 0.0872], ["Ge", 0.5066, 0.4991, 0.0902], ["Ge", 0.7445, 0.7545, 0.0897], ["Ge", 0.1229, 0.3817, 0.0414], ["Ge", 0.3735, 0.1254, 0.0463], ["Ge", 0.1366, 0.8811, 0.0359], ["Ge", 0.3861, 0.6293, 0.0478], ["Ge", 0.6323, 0.3809, 0.044], ["Ge", 0.8787, 0.1166, 0.0424], ["Ge", 0.6228, 0.8742, 0.0417], ["Ge", 0.8734, 0.6348, 0.0478], ["Ge", 0.0333, 0.2163, 0.0018], ["Ge", 0.2802, 0.0073, 0.9911], ["Ge", 0.9781, 0.7653, 0.9994], ["Ge", 0.2678, 0.5086, 0.0028], ["Ge", 0.4737, 0.2798, 0.0066], ["Ge", 0.7638, 0.9792, 0.9964], ["Ge", 0.4814, 0.7647, 0.9975], ["Ge", 0.7747, 0.4975, 0.0023], ["O", 0.5901, 0.664, 0.6967], ["O", 0.4052, 0.379, 0.7226], ["O", 0.9986, 0.3256, 0.5417], ["La", 0.9991, 0.929, 0.5484], ["O", 0.1892, 0.5133, 0.7495], ["Al", 0.2332, 0.078, 0.5065], ["O", 0.8648, 0.8585, 0.7731], ["Al", 0.3108, 0.8533, 0.6646], ["O", 0.9878, 0.6357, 0.8013], ["O", 0.8869, 0.9498, 0.4767], ["Al", 0.1694, 0.3857, 0.7816], ["O", 0.4685, 0.501, 0.504], ["Al", 0.9143, 0.4317, 0.5192], ["O", 0.8104, 0.4854, 0.5542], ["O", 0.5264, 0.4135, 0.8075], ["O", 0.1091, 0.0209, 0.4809], ["O", 0.0054, 0.2366, 0.9472], ["Al", 0.2567, 0.0879, 0.6026], ["O", 0.7007, 0.5623, 0.9601], ["O", 0.8375, 0.6521, 0.6769], ["O", 0.1348, 0.7024, 0.8838], ["O", 0.1117, 0.46, 0.9317], ["O", 0.2529, 0.6152, 0.9626], ["O", 0.5314, 0.722, 0.9468], ["Al", 0.3318, 0.5156, 0.7239], ["La", 0.7399, 0.7236, 0.9123], ["Al", 0.9832, 0.307, 0.8457], ["Al", 0.4905, 0.7414, 0.7292], ["Al", 0.4707, 0.0103, 0.7219], ["Al", 0.5539, 0.2805, 0.7818], ["O", 0.4097, 0.3206, 0.8847], ["La", 0.9304, 0.6732, 0.6102], ["La", 0.6536, 0.6081, 0.5258], ["La", 0.7928, 0.3151, 0.6056], ["O", 0.4538, 0.0411, 0.8563], ["La", 0.4689, 0.2983, 0.6405], ["O", 0.4786, 0.662, 0.5569], ["Al", 0.7159, 0.1508, 0.723], ["Al", 0.9212, 0.5079, 0.7809], ["O", 0.4334, 0.8663, 0.7006], ["O", 0.5484, 0.9221, 0.5762], ["O", 0.6646, 0.3485, 0.8988], ["O", 0.7237, 0.5614, 0.8705], ["O", 0.7781, 0.9387, 0.5499], ["O", 0.1698, 0.233, 0.585], ["La", 0.6289, 0.9499, 0.8069], ["La", 0.4221, 0.8652, 0.8991], ["O", 0.4085, 0.2126, 0.7856], ["O", 0.6411, 0.2837, 0.7357], ["O", 0.9826, 0.3184, 0.6403], ["Al", 0.3399, 0.2436, 0.7363], ["La", 0.0832, 0.4444, 0.6836], ["O", 0.1642, 0.1359, 0.9906], ["Al", 0.7735, 0.4134, 0.8693], ["La", 0.5499, 0.1177, 0.5461], ["Al", 0.7443, 0.9229, 0.4968], ["O", 0.1021, 0.5725, 0.6266], ["O", 0.6423, 0.44, 0.6433], ["O", 0.719, 0.0214, 0.9455], ["O", 0.3151, 0.9503, 0.6225], ["Al", 0.1533, 0.326, 0.5407], ["O", 0.2858, 0.5208, 0.6724], ["Al", 0.3694, 0.0729, 0.8101], ["Al", 0.0748, 0.9452, 0.658], ["O", 0.3833, 0.4846, 0.5994], ["Al", 0.7923, 0.1711, 0.8152], ["O", 0.6321, 0.1791, 0.8124], ["O", 0.6013, 0.8021, 0.8627], ["O", 0.6191, 0.2321, 0.5978], ["O", 0.028, 0.4006, 0.8042], ["O", 0.2139, 0.2332, 0.4983], ["Al", 0.1249, 0.6149, 0.9299], ["La", 0.0057, 0.0082, 0.7603], ["O", 0.608, 0.9904, 0.4834], ["O", 0.1895, 0.2725, 0.7452], ["O", 0.0756, 0.848, 0.8125], ["O", 0.9694, 0.1415, 0.8292], ["O", 0.3158, 0.0519, 0.9389], ["O", 0.3931, 0.6383, 0.7519], ["La", 0.586, 0.1654, 0.8943], ["O", 0.0249, 0.7226, 0.5455], ["Al", 0.1348, 0.6201, 0.5262], ["Al", 0.4044, 0.4196, 0.8422], ["O", 0.7667, 0.5423, 0.7811], ["O", 0.0118, 0.5368, 0.4942], ["La", 0.2529, 0.2524, 0.9261], ["O", 0.3906, 0.1661, 0.5944], ["Al", 0.9356, 0.7775, 0.8142], ["O", 0.623, 0.599, 0.4513], ["O", 0.7498, 0.9256, 0.639], ["O", 0.2516, 0.6505, 0.5658], ["La", 0.3629, 0.8368, 0.5623], ["La", 0.5268, 0.4787, 0.9266], ["Al", 0.0445, 0.1964, 0.6158], ["O", 0.3871, 0.3511, 0.4497], ["O", 0.216, 0.4663, 0.5308], ["O", 0.2153, 0.0712, 0.8102], ["O", 0.0112, 0.8639, 0.6173], ["O", 0.3779, 0.8708, 0.9793], ["O", 0.1228, 0.2503, 0.8692], ["O", 0.2047, 0.0123, 0.555], ["O", 0.2952, 0.8235, 0.8479], ["O", 0.9999, 0.6816, 0.9541], ["Al", 0.1474, 0.8492, 0.8618], ["La", 0.5963, 0.6163, 0.8148], ["O", 0.4383, 0.9801, 0.7745], ["La", 0.7301, 0.4812, 0.7108], ["O", 0.2111, 0.6936, 0.4859], ["O", 0.8233, 0.3189, 0.8276], ["O", 0.3679, 0.393, 0.9812], ["O", 0.3985, 0.1367, 0.7018], ["Al", 0.3631, 0.5403, 0.5465], ["O", 0.2661, 0.4388, 0.8203], ["O", 0.9444, 0.9863, 0.688], ["O", 0.5993, 0.7823, 0.7659], ["O", 0.9188, 0.3951, 0.8883], ["O", 0.7739, 0.168, 0.6727], ["O", 0.8762, 0.8179, 0.8643], ["O", 0.706, 0.7207, 0.5904], ["O", 0.7627, 0.0676, 0.8578], ["O", 0.7063, 0.2313, 0.5012], ["O", 0.518, 0.2349, 0.9576], ["O", 0.9159, 0.1113, 0.6041], ["Al", 0.6906, 0.8768, 0.5905], ["O", 0.3851, 0.0501, 0.499], ["O", 0.8698, 0.8684, 0.9745], ["O", 0.3882, 0.8424, 0.4671], ["O", 0.8221, 0.1169, 0.7636], ["O", 0.6264, 0.0218, 0.725], ["O", 0.1023, 0.986, 0.8834], ["O", 0.1316, 0.0846, 0.6402], ["Al", 0.2607, 0.5913, 0.6221], ["Al", 0.1156, 0.1079, 0.8481], ["La", 0.211, 0.6474, 0.8103], ["La", 0.5437, 0.6208, 0.6277], ["La", 0.8977, 0.9993, 0.9013], ["O", 0.1758, 0.8757, 0.6903], ["O", 0.7327, 0.771, 0.4871], ["O", 0.3465, 0.7223, 0.6365], ["O", 0.8886, 0.412, 0.9818], ["Al", 0.9784, 0.3887, 0.9382], ["O", 0.9276, 0.4569, 0.729], ["Al", 0.8428, 0.0478, 0.6486], ["O", 0.4428, 0.557, 0.8663], ["O", 0.8637, 0.3951, 0.4661], ["La", 0.7614, 0.8121, 0.7068]]}, "definitions": "The barrier for holes is the channel's valence edge less the insulator's, and that for electrons is the insulator's conduction edge less the channel's. By our own rule, the glass's valence edge passes over one filled level for every 20 anions, which in oxides usually puts it 0.2 to 0.7 eV under the highest, and with nitrogen can put it further. Its conduction edge passes over up to as many empty levels that are spread over fewer than ten atoms.", "run_times": ["r²SCAN and HSE06 on the channel's crystal in our DFT code (8 atoms): 44 s on 16 vCPUs (Intel Xeon).", "melt, quench and vibrations of the glass with PET-MAD, 6 runs (105 atoms): 1,071 to 1,302 s each on 4 vCPUs (Intel Xeon).", "r²SCAN relaxation of the glass in our DFT code, 6 runs (105 atoms): 210 to 512 s each on 16 vCPUs (AMD EPYC, Intel Xeon).", "levels of the glass in our DFT code, once with HSE06 and twice with dielectric-dependent PBE0, 6 runs (105 atoms): 208 to 375 s each on 16 vCPUs (AMD EPYC).", "melt and quench of the insulator on the channel with PET-MAD, 10 runs (234 atoms): 540 to 1,169 s each on 16 vCPUs (AMD EPYC, Intel Xeon).", "r²SCAN relaxation of the stack in our DFT code, 10 runs (234 atoms): 263 to 617 s each on 16 vCPUs (AMD EPYC, Intel Xeon)."]}